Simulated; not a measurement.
{"formula": "Rb3UI2Br6", "space_group": "C2/m", "property": "magnetic ground state among collinear orders", "method": {"name": "r²SCAN+U (U = 1 eV on uranium)", "program": "dft", "known_error": "On oxides and halides of Ce and uranium we have tested it on only two measured magnets, which are too few to give its error."}, "notes": ["The moments are spins alone, and a site's is that within a sphere whose radius is about 0.4 of its atom's shortest bond.", "A label such as Br1 counts that element's sites, in the structure's order.", "The values with spin–orbit coupling rest on a further run, with no atom moved and the spins started along c. All the others leave it out. A small change in an actinide's spin doesn't show that the coupling matters little.", "The moments on uranium are the spins alone, without the orbital moment, which opposes the spin and is usually as large or larger. The real moments on uranium, and their order, may be quite different, or they may vanish.", "The ground state's two gaps alone don't show whether spin–orbit coupling has inverted the bands.", "In our tests on UO₂, CeO₂ and CeF₃, the gap in r²SCAN+U was about 1 to 3 eV too narrow (against the measured gaps in Chen and Kaltsoyannis, J. Phys. Chem. C 126, 11426, 2022; Lukens et al., Chemical Science, 2023; and Itoh et al., Journal of Luminescence, 2009).", "With spin–orbit coupling a gap in r²SCAN+U is usually too narrow, unless the bands are inverted, so it needn't be nearer the real one than the gap without."], "caution": "Some of these results are doubtful; see the notes after them.", "structure": {"cell": {"a": 17.914, "b": 9.636, "c": 6.172, "beta": 91.04}, "sites": [["Rb", "2a", 0, 0, 0], ["Rb", "4f", 0.25, 0.25, 0.5], ["U", "2d", 0, 0.5, 0.5], ["I", "4i", 0.1977, 0, 0.0772], ["Br", "4i", 0.3787, 0, 0.7503], ["Br", "8j", 0.0673, 0.2988, 0.7409]], "relaxed_in": "r²SCAN+U (U = 1 eV on uranium)", "starting_structure": "a calculated one from the Alexandria database"}, "values": {"magnetic_order": "ferromagnetic", "kind_of_order_is_decided_in_this_method": false, "net_moment_μB_per_formula_unit": 1.0, "magnetisation_T": 0.022, "site_moments_μB": {"U": 1.34, "I": -0.04, "Br1": -0.06, "Br2": -0.05}, "with_spin_orbit": {"sizes_of_spin_moments_μB": {"U": 1.22}, "net_spin_moment_μB_per_formula_unit": 0.94}, "without_it_on_the_same_k_points": {"sizes_of_spin_moments_μB": {"U": 1.34}, "net_spin_moment_μB_per_formula_unit": 1.0}, "list_of_orders": [{"order": "spins opposed in all of the U–U pairs at 6.17 Å, none at 9.64 Å and none at 10.17 Å", "energy_meV_per_magnetic_atom": -0.1}, {"order": "parallel spins", "energy_meV_per_magnetic_atom": 0}, {"order": "spins opposed in all of the U–U pairs at 6.17 Å, all at 9.64 Å and half at 10.17 Å", "energy_meV_per_magnetic_atom": 0.1}, {"order": "spins opposed in all of the U–U pairs at 6.17 Å, none at 9.64 Å and all at 10.17 Å", "energy_meV_per_magnetic_atom": 0.2}]}, "ground_state": {"method": "r²SCAN+U", "program": "dft", "energy_above_hull_meV_per_atom": 100}, "notes_on_the_results": {"notes": ["By their coarse meshes of k-points, the list's energies can be several meV off.", "The lowest orders that were compared lie within 1 meV per magnetic atom of each other, so in this method the crystal would order only below about 10 K, if at all, unless other pairs of spins couple more strongly.", "The magnetic order is undecided, since the lowest states are too close to rank with confidence. One of them has opposed spins and no net moment, and the values are for another.", "No state is clearly lower than this one, of those found from seven collinear starts. The list's distances and energies, per U, are from rougher runs with fewer k-points, on the structure relaxed from parallel spins. With the full k-points, and relaxed only where that promised a gain, the best other state lies 0.1 meV per U lower. That is so slight that parallel spins are shown by convention. The list leaves out further states, from +0.2 up.", "The electrons with a U may settle in several states, and this is the lowest that a search found in this cell."]}}